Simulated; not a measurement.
{"material": "amorphous SiO₂/largely crystalline HfO₂ with an oxide layer of 75% P and 25% Li", "family": "dipole layers between amorphous silica and largely crystalline hafnia", "design": {"dopant": "Li", "codopant": "P", "share": 75}, "added_cations_1e14_per_cm2": {"Li": 1.81, "P": 5.44}, "method": "Learned potentials made this structure. NEP89 quenched the two films, and PET-MAD relaxed them, and then, with every mass set to 25 u, melted the middle of the stack at 5000 K, held it at 3200 K for 4.5 ps, cooled it to 1400 K in 9 ps and then to 100 K, and relaxed it. r²SCAN at 500 eV (PAW, Γ point, dipole correction) then relaxed it for up to 12 steps, towards 0.12 eV/Å. Atoms tagged 0 stayed where the potentials put them, and those tagged 2 moved as one body. The undoped stacks' and crystalline oxides' values were calculated beforehand in the DFT code, with the same PAW files. A threshold shift is the vacuum step of a blank, which is the same stack with a layer of HfO₂, less this stack's. In trials with P alone, no chain of bonds joined the silica to the hafnia in 3 of 16 cells. The shift of such a cell is that of two separate faces with the oxide between them, and not of a bonded gate stack.", "check_against_measurements": "This method missed its check: for six elements, differences between mean shifts were 0.32 V off, where 0.25 was allowed and predicting no change gives 0.44. That supports a large change's direction, and not its size. The other quantities are unchecked. No measured shift was compared for Li. No measured shift was compared for P.", "limits": "There is no silicon channel, gate metal or fixed charge, and the layer was put at the interface by hand. The potentials have no explicit long-range electrostatics. PET-MAD's energies favour large dipoles more than r²SCAN's do, so it probably exaggerates differences between layers. The slab's free faces can set its gap. The melt's height is fixed by an assumed volume for each oxide, which the added thickness mostly repeats.", "note": "This is one small glass. Its step scatters from glass to glass by 0.6 to 1.2 V, depending on the layer, so only the mean of many is a prediction. A state's shares are as the DFT code divides it among the atoms, and another division would give other shares.", "zero_of_the_shifts": "The blank only adds HfO₂ to HfO₂, which should shift nothing, yet its vacuum step lies 0.26 ± 0.05 V from that of the stack with no layer, for an unknown cause. So the zero of these shifts is unsure by about that much, and those from the blank were mostly more negative than the measured ones.", "threshold_shift_of_all_cells_V": {"mean": -0.681, "standard_error": 0.123, "cells": 127, "mean_from_the_stack_with_no_layer": -0.417}, "r2SCAN": {"vacuum_step_hafnia_less_silica_eV": -0.519, "slab_gap_eV": 4.019, "highest_filled_state_shares": {"Si": 0.0, "O": 0.96, "Hf": 0.02, "P": 0.02, "Li": 0.01}, "lowest_empty_state_shares": {"Si": 0.0, "O": 0.39, "Hf": 0.61, "P": 0.0, "Li": 0.0}, "threshold_shift_V": -0.722, "largest_force_left_eV_per_angstrom": 0.068, "dopants": {"Li": {"effective_coordination_number": 3.02, "oxygen_bond_angstrom": 1.966, "share_of_its_oxygens_on_Si": 0.57, "share_of_its_oxygens_on_Hf": 0.14}, "P": {"effective_coordination_number": 3.83, "oxygen_bond_angstrom": 1.531, "share_of_its_oxygens_on_Si": 0.15, "share_of_its_oxygens_on_Hf": 0.5}}, "Si_O_Si_bridges": 47, "oxygens_on_one_Si": 3, "O_O_bonds": 0}, "structure_from_the_learned_potentials": {"cell_angstrom": [10.5, 10.5, 30.0], "elements": "Si Si O O O O Si Si O Si Si Si O O Si O O O O O Si Si Si O Si Si O O Si Si O Si O O O O O Si Si O O O O O O O O O O O Si O Si O O O Si O O O Si O O O O O O O O Si Si O O O O O Hf Hf Hf O O O Hf O O O O O Hf O Hf O Hf O O O O Hf O O Hf O Hf Hf Hf O O Hf Hf O Hf O O O O O Hf O O O O O Hf Hf Hf O Hf O Hf O O O O O O Hf O O O O O Hf O Hf O P O P O O P O O P O Li O O O O O O O Li O P O P", "tags": "111011101000100000101010100111110001000011100110010010100101111001100101112111111212122221212121122212221112112222121112212121122211112222221121111111111111111111111111", "positions_angstrom": [[1.531, 0.302, 12.591], [8.138, 1.015, 9.46], [1.976, 5.74, 9.843], [2.651, 1.291, 7.478], [1.962, 9.783, 13.826], [8.105, 9.421, 12.321], [4.222, 8.054, 12.711], [8.625, 1.405, 6.368], [7.686, 6.535, 12.515], [2.862, 2.906, 7.408], [1.826, 6.92, 8.761], [10.411, 3.842, 6.319], [3.513, 6.622, 12.797], [6.499, 3.457, 7.642], [7.624, 4.631, 7.686], [4.256, 3.054, 6.487], [7.015, 5.874, 6.862], [8.949, 10.359, 5.946], [5.785, 8.172, 12.536], [7.37, 8.236, 5.82], [8.938, 0.308, 12.33], [3.783, 0.12, 7.515], [2.718, 4.358, 10.219], [3.461, 9.398, 6.484], [7.301, 8.056, 12.032], [7.291, 8.768, 9.026], [8.755, 1.414, 8.011], [8.122, 4.275, 13.689], [9.16, 3.309, 12.831], [7.83, 3.86, 10.427], [8.402, 1.845, 12.747], [3.986, 5.09, 12.751], [2.096, 7.242, 5.615], [6.136, 8.044, 8.136], [7.091, 1.838, 5.882], [2.832, 4.184, 13.456], [9.135, 4.276, 7.231], [0.604, 6.722, 6.102], [6.324, 7.329, 6.673], [3.176, 3.6, 8.867], [2.151, 1.716, 13.027], [10.468, 0.202, 12.746], [7.357, 2.348, 10.028], [7.843, 4.937, 9.249], [9.776, 2.42, 5.736], [7.39, 7.953, 10.404], [1.697, 8.342, 9.567], [1.421, 3.504, 6.901], [3.222, 7.095, 7.938], [9.21, 3.844, 11.274], [3.409, 7.758, 6.46], [8.639, 8.682, 8.067], [6.981, 5.126, 12.859], [4.869, 7.239, 5.951], [3.646, 8.747, 11.384], [10.0, 7.893, 5.837], [8.78, 8.806, 6.419], [1.976, 0.016, 11.058], [7.026, 10.352, 9.274], [6.695, 4.209, 11.53], [1.696, 3.24, 12.765], [5.466, 5.088, 13.467], [1.695, 3.507, 11.155], [5.224, 0.85, 7.291], [3.758, 9.966, 8.976], [0.183, 3.384, 13.352], [4.017, 4.631, 11.177], [0.204, 5.249, 5.482], [0.657, 6.54, 7.72], [2.782, 9.4, 10.18], [5.748, 2.313, 6.77], [9.113, 0.568, 10.657], [5.427, 2.214, 15.198], [6.301, 2.542, 20.721], [8.001, 2.493, 24.513], [7.95, 9.517, 16.829], [7.628, 6.087, 19.229], [4.652, 4.221, 20.46], [5.045, 7.654, 20.418], [1.118, 6.072, 20.827], [3.425, 8.12, 19.353], [2.751, 5.997, 24.506], [10.228, 7.703, 20.327], [10.443, 2.495, 24.456], [1.122, 9.487, 20.705], [8.003, 5.991, 24.508], [2.744, 9.496, 24.51], [10.397, 7.748, 22.499], [9.148, 7.744, 24.086], [0.989, 7.734, 18.702], [6.561, 9.492, 22.985], [1.072, 2.528, 20.618], [9.148, 0.742, 24.088], [3.065, 4.201, 19.141], [7.674, 4.239, 22.696], [10.086, 4.634, 16.371], [8.429, 4.205, 19.009], [3.895, 0.744, 24.086], [5.147, 0.742, 22.501], [7.676, 0.74, 22.7], [2.06, 9.447, 18.734], [5.148, 7.742, 22.499], [3.895, 7.745, 24.083], [3.897, 4.244, 24.087], [10.223, 0.725, 20.298], [5.925, 9.482, 20.938], [0.495, 4.876, 18.755], [1.311, 5.997, 22.98], [7.75, 9.441, 18.819], [6.339, 5.98, 20.857], [6.561, 5.991, 22.985], [7.675, 7.744, 22.698], [5.147, 4.243, 22.503], [10.398, 0.744, 22.5], [7.572, 8.179, 14.726], [10.444, 5.996, 24.453], [2.434, 2.249, 18.999], [6.764, 2.621, 17.227], [1.017, 0.687, 18.695], [2.425, 7.748, 22.692], [2.426, 0.747, 22.694], [3.474, 0.334, 19.247], [6.56, 2.49, 22.986], [7.648, 2.302, 19.136], [1.308, 9.497, 22.98], [9.04, 6.012, 20.73], [5.058, 0.785, 20.39], [10.439, 9.497, 24.455], [1.312, 2.496, 22.982], [2.75, 2.496, 24.511], [5.769, 4.61, 18.761], [8.865, 7.598, 18.756], [9.036, 9.47, 20.464], [6.147, 10.257, 15.328], [5.186, 9.492, 24.453], [9.148, 4.241, 24.083], [5.192, 2.492, 24.459], [5.194, 5.996, 24.459], [7.996, 9.493, 24.518], [2.426, 4.246, 22.696], [3.784, 2.398, 20.63], [10.03, 4.235, 20.413], [10.398, 4.242, 22.497], [2.386, 6.148, 19.03], [3.797, 6.017, 20.636], [0.81, 4.5, 17.218], [4.34, 6.336, 17.639], [3.009, 9.595, 14.958], [6.401, 7.838, 18.981], [2.508, 9.311, 16.323], [5.323, 0.777, 14.563], [6.405, 0.566, 18.953], [6.861, 5.896, 17.065], [5.465, 5.391, 17.427], [9.054, 2.421, 20.676], [8.548, 5.562, 15.991], [4.237, 2.157, 17.492], [8.576, 0.056, 14.58], [1.91, 5.548, 17.003], [8.885, 0.799, 18.738], [5.057, 4.263, 16.37], [3.822, 0.456, 14.983], [5.504, 0.911, 13.101], [6.437, 2.088, 12.011], [1.364, 3.061, 17.353], [7.758, 9.532, 15.305], [3.974, 8.591, 14.275], [5.36, 2.738, 16.711]]}, "structure_after_r2SCAN": {"cell_angstrom": [10.5, 10.5, 30.0], "elements": "Si Si O O O O Si Si O Si Si Si O O Si O O O O O Si Si Si O Si Si O O Si Si O Si O O O O O Si Si O O O O O O O O O O O Si O Si O O O Si O O O Si O O O O O O O O Si Si O O O O O Hf Hf Hf O O O Hf O O O O O Hf O Hf O Hf O O O O Hf O O Hf O Hf Hf Hf O O Hf Hf O Hf O O O O O Hf O O O O O Hf Hf Hf O Hf O Hf O O O O O O Hf O O O O O Hf O Hf O P O P O O P O O P O Li O O O O O O O Li O P O P", "tags": "111011101000100000101010100111110001000011100110010010100101111001100101112111111212122221212121122212221112112222121112212121122211112222221121111111111111111111111111", "positions_angstrom": [[1.593, 0.379, 12.508], [8.168, 0.999, 9.48], [1.99, 5.754, 9.84], [2.651, 1.291, 7.478], [2.127, 9.852, 13.706], [8.325, 9.294, 12.143], [4.331, 8.07, 12.588], [8.625, 1.405, 6.368], [7.812, 6.49, 12.452], [2.862, 2.906, 7.408], [1.826, 6.92, 8.761], [10.411, 3.842, 6.319], [3.564, 6.68, 12.79], [6.499, 3.457, 7.642], [7.624, 4.631, 7.686], [4.256, 3.054, 6.487], [7.015, 5.874, 6.862], [8.949, 10.359, 5.946], [5.87, 8.102, 12.301], [7.37, 8.236, 5.82], [8.967, 0.282, 12.425], [3.783, 0.12, 7.515], [2.757, 4.388, 10.212], [3.461, 9.398, 6.484], [7.428, 7.995, 11.94], [7.291, 8.768, 9.026], [8.755, 1.414, 8.011], [8.232, 4.298, 13.68], [9.236, 3.325, 12.762], [7.881, 3.856, 10.414], [8.452, 1.91, 12.658], [4.043, 5.152, 12.723], [2.096, 7.242, 5.615], [6.136, 8.044, 8.136], [7.091, 1.838, 5.882], [2.901, 4.232, 13.428], [9.135, 4.276, 7.231], [0.604, 6.722, 6.102], [6.324, 7.329, 6.673], [3.176, 3.6, 8.867], [2.264, 1.765, 12.952], [10.551, 0.289, 12.715], [7.389, 2.36, 9.994], [7.843, 4.937, 9.249], [9.776, 2.42, 5.736], [7.47, 7.852, 10.312], [1.679, 8.353, 9.538], [1.421, 3.504, 6.901], [3.222, 7.095, 7.938], [9.28, 3.903, 11.222], [3.409, 7.758, 6.46], [8.639, 8.682, 8.067], [7.064, 5.127, 12.843], [4.869, 7.239, 5.951], [3.652, 8.762, 11.324], [10.0, 7.893, 5.837], [8.78, 8.806, 6.419], [1.992, 0.066, 10.974], [7.026, 10.352, 9.274], [6.766, 4.161, 11.55], [1.769, 3.28, 12.744], [5.536, 5.166, 13.394], [1.744, 3.541, 11.14], [5.224, 0.85, 7.291], [3.758, 9.966, 8.976], [0.248, 3.382, 13.3], [4.064, 4.699, 11.142], [0.204, 5.249, 5.482], [0.657, 6.54, 7.72], [2.767, 9.408, 10.148], [5.748, 2.313, 6.77], [9.133, 0.584, 10.675], [5.792, 2.335, 14.77], [6.993, 2.773, 20.2], [8.716, 2.704, 23.995], [8.34, 9.668, 16.462], [8.312, 6.291, 18.699], [5.333, 4.425, 19.97], [5.719, 7.836, 19.904], [1.791, 6.246, 20.316], [4.099, 8.314, 18.85], [3.466, 6.209, 23.988], [10.885, 7.904, 19.847], [11.157, 2.707, 23.938], [1.776, 9.686, 20.238], [8.718, 6.203, 23.99], [3.459, 9.708, 23.992], [11.111, 7.96, 21.981], [9.862, 7.956, 23.567], [1.641, 7.907, 18.255], [7.275, 9.704, 22.467], [1.748, 2.748, 20.146], [9.863, 0.953, 23.57], [3.745, 4.399, 18.669], [8.388, 4.451, 22.178], [10.82, 4.709, 15.847], [9.128, 4.414, 18.426], [4.609, 0.956, 23.568], [5.862, 0.954, 21.983], [8.391, 0.952, 22.182], [2.7, 9.642, 18.329], [5.862, 7.954, 21.981], [4.61, 7.957, 23.565], [4.612, 4.456, 23.569], [10.869, 0.935, 19.812], [6.754, 9.689, 20.331], [1.197, 5.015, 18.232], [2.026, 6.209, 22.462], [8.298, 9.651, 18.52], [7.032, 6.181, 20.336], [7.276, 6.203, 22.466], [8.39, 7.956, 22.18], [5.862, 4.455, 21.984], [11.113, 0.956, 21.982], [7.503, 8.277, 14.488], [11.158, 6.208, 23.935], [3.106, 2.444, 18.546], [7.437, 2.809, 16.61], [1.669, 0.909, 18.244], [3.14, 7.96, 22.173], [3.141, 0.959, 22.176], [4.124, 0.516, 18.827], [7.275, 2.702, 22.468], [8.319, 2.523, 18.601], [2.023, 9.709, 22.462], [9.712, 6.197, 20.202], [5.736, 1.022, 19.887], [11.154, 9.709, 23.937], [2.026, 2.708, 22.464], [3.464, 2.708, 23.993], [6.452, 4.781, 18.263], [9.496, 7.866, 18.315], [9.695, 9.689, 20.053], [6.321, 10.412, 15.239], [5.9, 9.704, 23.935], [9.863, 4.453, 23.565], [5.906, 2.704, 23.941], [5.908, 6.208, 23.941], [8.711, 9.705, 24.0], [3.14, 4.458, 22.178], [4.469, 2.608, 20.167], [10.721, 4.441, 19.9], [11.112, 4.454, 21.979], [3.061, 6.341, 18.526], [4.482, 6.224, 20.134], [1.537, 4.643, 16.705], [5.011, 6.522, 17.159], [3.252, 9.751, 14.746], [7.028, 7.97, 18.44], [2.836, 9.469, 16.134], [5.545, 0.851, 14.316], [7.034, 0.852, 18.417], [7.513, 6.013, 16.519], [6.12, 5.566, 16.939], [9.716, 2.644, 20.14], [9.033, 5.021, 15.61], [4.956, 2.339, 17.169], [8.571, 0.091, 14.166], [2.599, 5.728, 16.492], [9.511, 0.962, 18.265], [5.638, 4.42, 15.927], [4.033, 0.637, 14.752], [5.726, 0.765, 12.855], [6.542, 2.094, 11.846], [2.14, 3.224, 16.833], [7.819, 9.597, 15.054], [4.226, 8.754, 14.102], [5.979, 2.915, 16.261]]}, "run_times": ["melt and quench of 2 cells with the learned potential PET-MAD, 64 runs (168 atoms): 2,181 to 4,657 s each on 4 vCPUs (AMD EPYC, Intel Xeon).", "r²SCAN relaxation, 128 runs (168 atoms): 106 to 568 s each on 16 vCPUs (AMD EPYC, Intel Xeon).", "HSE06 single point, 4 runs (168 atoms): 390 to 736 s each on 16 vCPUs (AMD EPYC, Intel Xeon)."]}